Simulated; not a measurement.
{"formula": "BaGeS2", "space_group": "P2_1/c", "property": "spin–orbit splittings at the band edges", "method": {"name": "r²SCAN with spin–orbit coupling", "program": "dft", "known_error": "In our tests on 11 semiconductors with no atom heavier than tellurium, r²SCAN's split-off energies were typically 5% under the measured ones (in Carrier and Wei, arXiv:cond-mat/0403409), while its gaps are usually too narrow, and its spin splittings have had only one test against measurement (Sakano et al., arXiv:1205.3005)."}, "notes": ["The bands, and so the gap, were made self-consistent with spin–orbit coupling, with no atom moved.", "The crystal has an inversion, which with time reversal keeps every level twofold, so no band's spins are split.", "Coordinates of k are in the reciprocal axes of the conventional cell.", "The remaining notes are on the crystal's structure and ground state.", "The gap in r²SCAN+rVV10 is typically 20 to 30% too narrow, by our tests."], "values": {"r²SCAN_gap_without_the_coupling_eV": 2.2, "r²SCAN_gap_with_the_coupling_eV": 2.19, "valence_top_at": "zone-boundary point k = (0.5, 0, 0)", "conduction_bottom_at": "zone-boundary point k = (0.5, 0, 0)", "valence_spin_splitting_meV": 0, "valence_spin_splitting_coefficient_α_eV_Å": 0, "conduction_spin_splitting_meV": 0, "conduction_spin_splitting_coefficient_α_eV_Å": 0}, "structure": {"cell": {"a": 5.904, "b": 11.855, "c": 6.196, "beta": 98.94}, "sites": [["Ba", "4e", 0.0835, 0.1156, 0.2594], ["Ge", "4e", 0.4335, 0.6381, 0.6931], ["S", "4e", 0.172, 0.124, 0.7716], ["S", "4e", 0.3894, 0.6706, 0.0699]], "relaxed_in": "r²SCAN+rVV10", "starting_structure": "a calculated one from the Open Quantum Materials Database"}, "ground_state": {"method": "r²SCAN+rVV10", "program": "dft", "energy_above_hull_meV_per_atom": 101, "magnetic_order": "none"}, "notes_on_the_results": {"notes": ["Without the coupling, neither edge is a threefold level that lies clear of the other bands, so no split-off energy is given."]}, "run_times": {"this_property": ["r²SCAN single point (16 atoms, 24 k-points): 15 s on 4 vCPUs (AMD EPYC).", "r²SCAN single point (16 atoms, 84 k-points): 10 s on 16 vCPUs (AMD EPYC).", "r²SCAN single point with band energies (16 atoms, 24 k-points, bands at 77 k-points): 16 s on 16 vCPUs (Intel Xeon).", "r²SCAN single point with band energies (16 atoms, 24 k-points, bands at 11 k-points): 16 s on 4 vCPUs (AMD EPYC).", "r²SCAN+SOC single point with band energies (16 atoms, 24 k-points, with a search for the band edges over many further k-points): 23 s on 16 vCPUs (AMD EPYC).", "Together these used 15 vCPU-minutes."]}}